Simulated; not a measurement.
{"formula": "CaRu4Sn6", "space_group": "I-42m", "property": "Mössbauer parameters", "of": {"nucleus": "99Ru"}, "method": {"name": "r²SCAN", "program": "dft", "known_error": "In our tests its isomer shifts missed 11 measured ones by 0.06 mm/s on average, of a range of 1.9."}, "notes": ["The parameters are for atoms at rest. Velocities are for the γ ray of 89.4 keV. The coupling is eQVzz, for the excited level's tabulated quadrupole moment Q of +231 mb (Stone, IAEA, INDC(NDS)-0833, 2021).", "The isomer shift is against Ru metal, from the density at the nucleus by a straight line that is fitted to the measured shifts of 11 sites. Four of those are complex ions, which we calculated in salts of our own choice. We haven't compared this nucleus's calculated couplings with measured ones.", "Spin–orbit coupling is left out, which can move the gradients at and beside Sn. In our tests it moved some heavy elements' by next to nothing, and Bi's in Bi₂Se₃ by over half."], "values": {"sites": {"Ru": {"isomer_shift_mm_per_s": -0.5, "quadrupole_coupling_mm_per_s": 0.45, "Vzz_1e21_V_per_m2": 5.77, "asymmetry": 0.38, "Vzz_axis": "at 82° to its shortest bond (to Sn)"}}}, "structure": {"cell": {"a": 6.886, "c": 9.845}, "sites": [["Ca", "2a", 0, 0, 0], ["Ru", "8i", 0.1665, 0.1665, 0.4189], ["Sn", "4c", 0, 0.5, 0], ["Sn", "8i", 0.1788, 0.1788, 0.7076]], "relaxed_in": "r²SCAN", "starting_structure": "a calculated one from the Open Quantum Materials Database"}, "ground_state": {"method": "r²SCAN", "program": "dft", "energy_above_hull_meV_per_atom": 0, "magnetic_order": "none"}, "notes_on_the_results": {"notes": ["By Löwdin's projections, Ru's d orbitals hold 7.59 electrons, and dxy + dx²−y² − (dxz + dyz)/2 − dz² is −0.07, with z along the axis of Vzz. These counts move charge from anions to cations, so they compare only between sites with like neighbours, and to about 0.03 electron. A positive imbalance makes Vzz more positive, but uneven p orbitals, which aren't counted, often outweigh it."]}, "run_times": {"this_property": ["r²SCAN single point with electric field gradients (11 atoms, 800 k-points): 18 s on 16 vCPUs (AMD EPYC).", "r²SCAN single point with electric field gradients (11 atoms, 7×7×7 k-mesh): 27 s on 4 vCPUs (AMD EPYC).", "r²SCAN single point (11 atoms, 7×7×7 k-mesh): 39 s on 4 vCPUs (AMD EPYC).", "Together these used 9.2 vCPU-minutes."]}}